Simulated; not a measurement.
{"formula": "FeAsTe", "space_group": "P2_1/c", "property": "spin–orbit splittings at the band edges", "method": {"name": "r²SCAN with spin–orbit coupling", "program": "dft", "known_error": "In our tests on 11 semiconductors with no atom heavier than tellurium, r²SCAN's split-off energies were typically 5% under the measured ones (in Carrier and Wei, arXiv:cond-mat/0403409), while its gaps are usually too narrow, and its spin splittings have had only one test against measurement (Sakano et al., arXiv:1205.3005)."}, "notes": ["The bands, and so the gap, were made self-consistent with spin–orbit coupling, with no atom moved.", "The crystal has an inversion, which with time reversal keeps every level twofold, so no band's spins are split.", "Coordinates of k are in the reciprocal axes of the conventional cell."], "caution": "The crystal's structure or ground state is in some doubt; see the notes after the results.", "values": {"r²SCAN_gap_without_the_coupling_eV": 0.93, "r²SCAN_gap_with_the_coupling_eV": 0.92, "valence_top_at": "zone-boundary point k = (0.5, 0, 0)", "conduction_bottom_at": "zone-boundary point k = (0.5, 0, 0)", "valence_spin_splitting_meV": 0, "valence_spin_splitting_coefficient_α_eV_Å": 0, "conduction_spin_splitting_meV": 0, "conduction_spin_splitting_coefficient_α_eV_Å": 0}, "structure": {"cell": {"a": 6.201, "b": 6.102, "c": 6.226, "beta": 114.13}, "sites": [["Fe", "4e", 0.2146, 0.0094, 0.2078], ["As", "4e", 0.1431, 0.1478, 0.8376], ["Te", "4e", 0.3464, 0.6284, 0.1342]], "relaxed_in": "r²SCAN", "starting_structure": "a calculated one from the Materials Project"}, "ground_state": {"method": "r²SCAN", "program": "dft", "energy_above_hull_meV_per_atom": 0, "magnetic_order": "none"}, "notes_on_the_results": {"notes": ["Without the coupling, neither edge is a threefold level that lies clear of the other bands, so no split-off energy is given.", "The remaining notes are on the crystal's structure and ground state.", "Without spin–orbit coupling, a narrow gap in r²SCAN of a compound of Sb, Te, Hg or Tl can be too wide as well as too narrow."]}, "run_times": {"this_property": ["r²SCAN+SOC single point with band energies (12 atoms, 72 k-points, with a search for the band edges over many further k-points): 6.1 min on 16 vCPUs (AMD EPYC)."]}}